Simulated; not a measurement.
{"formula": "AcRhH6", "space_group": "R-3m", "property": "effective masses", "method": {"name": "r²SCAN without spin–orbit coupling or phonons, as the bare bands' conductivity masses, averaged over each edge's carriers at 300 K", "program": "The DFT code and BoltzTraP2 26.3.1", "known_error": "We have no test on the edges of a gap that may lie between d levels, whose masses depend strongly on the functional."}, "notes": ["A carrier's mass is the harmonic mean over directions.", "The distance to the next band is the least at one k-point, among the states within 0.1 eV of the edge.", "Spin–orbit coupling on its heavy atoms can change the masses markedly.", "Spin–orbit coupling splits a degenerate valence top, and can make the holes' density-of-states mass lighter.", "Coordinates of k are in the reciprocal axes of the conventional cell.", "The remaining notes are on the crystal's structure and ground state.", "The gap in r²SCAN is typically 20 to 30% too narrow, by our tests."], "values": {"electron_mass_mₑ": 0.53, "electron_masses_by_direction_mₑ": {"in the ab plane": 0.49, "along c": 0.6}, "electron_density_of_states_mass_mₑ": 1.9, "effective_density_of_conduction_states_at_300_K_per_cm3": 6.4e+19, "conduction_bottom_at": "zone-boundary point k = (0, 0.5, 1)", "distance_to_the_next_conduction_band_eV": 3.02, "hole_mass_mₑ": 0.69, "hole_masses_by_direction_mₑ": {"in the ab plane": 0.78, "along c": 0.56}, "hole_density_of_states_mass_mₑ": 1.2, "effective_density_of_valence_states_at_300_K_per_cm3": 3.4e+19, "valence_top_at": "Γ", "distance_to_the_next_valence_band_eV": 0.0}, "structure": {"cell": {"a": 4.805, "c": 12.141}, "sites": [["Ac", "3a", 0, 0, 0], ["Rh", "3b", 0, 0, 0.5], ["H", "18h", 0.1678, 0.8322, 0.2403]], "relaxed_in": "r²SCAN", "starting_structure": "a calculated one from the Alexandria database"}, "ground_state": {"method": "r²SCAN", "program": "dft", "energy_above_hull_meV_per_atom": 0, "magnetic_order": "none"}, "notes_on_the_results": {"notes": ["Two bands meet at the valence top, to within 5 meV."]}, "run_times": {"this_property": ["r²SCAN single point with band energies, 6 runs (8 atoms, 5×5×5 k-mesh): from 3 s (bands at 36 k-points) to 10 s (bands at 320 k-points) on 4 vCPUs (AMD EPYC), summing to 43 s.", "BoltzTraP2, band interpolation and Boltzmann transport (8 atoms, 4 bands, 577 irreducible k-points): 54 s on 4 vCPUs (AMD EPYC).", "Together these used 6.5 vCPU-minutes."]}}